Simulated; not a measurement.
{"guest": "Ti", "face": "θ-CuAl₂(001)", "about": "Ti in place of Al, from the face inwards. That bears on whether it gathers at the face of a growing film of CuAl2, or is buried in it. The face was cut from the crystal with a = 6.04, c = 4.87 Å, with Al outermost.", "method": "Plane-wave PAW DFT in VASP 6.6.1, with its usual datasets at 450 eV. rev-vdW-DF2 made the structures, from the proposals of the learned potential PET-MAD. RPBE, BEEF-vdW and r²SCAN+rVV10 are single points on those, with all lengths scaled to each one's own lattice. The face is an ideal one, in a small cell with no other defect, and energies are electronic unless they say otherwise. The slab is Al48Cu20, 11.9 Å thick with its lowest 24 atoms held, in a cell of 0.73 nm² by 25.7 Å. Its k-mesh is 3×3 for structures and 4×4 shifted for energies, which are extrapolated from a Gaussian smearing of 0.2 eV, and have a dipole correction. The slab's runs have no spin, and each state was tested for a magnet from one start in rev-vdW-DF2. Against rev-vdW-DF2's, lengths are +1.1% in RPBE, +0.4% in BEEF-vdW, -1.1% in r²SCAN+rVV10. The guest is counted from solid Ti, and the atom that it replaces from solid Al, which needn't be in equilibrium with this compound.", "search": "One Al atom was replaced in each of 3 of its planes. At each site, PET-MAD relaxed 32 starts up to 1.5 Å off the site, and DFT the lowest one or two that stayed within 2.4 Å of it and left the other atoms on theirs. Any structure in which whole planes of the film had slid was set aside, even if lower, since these values are for the unfaulted film. The guest may be lower between the atoms, on top of the face, or where a neighbour has filled the site, none of which is sought here, and nor is any barrier.", "known_errors": ["Our check against measurements, mostly quoted ones, had only lone atoms in pure metals, with no halogen and only two on a lattice site. It added the interstitials' zero-point energies. For the deepest H's energy against the enthalpy of solution in the bulk, in 14 cases (H), rev-vdW-DF2 was off by a mean 0.11 eV (24% of their mean size), and by 21% in the changes between them, which met our mark. The first figure is 42% in RPBE, 52% in BEEF-vdW and 23% in r²SCAN+rVV10. For the face's state against the deepest, beside the enthalpy of segregation, in 15 cases (C, S, Si and H), rev-vdW-DF2 was off by a mean 0.29 eV (23% of their mean size), and by 56% in the changes between them, which missed our mark. The first figure is 25% in RPBE, 25% in BEEF-vdW and 30% in r²SCAN+rVV10. Those on a lattice site were off by 0.70 eV (50%) and 0.75 eV (79%), against measurements that we had marked beforehand as weak.", "In random samples, the differences between a case's states and tops moved by a mean 0.01 eV (1% of their mean size) and at most 0.10 eV, in 174 cases, with two more k-points each way in rev-vdW-DF2. Lone atoms' formation energies then moved by a mean 0.01 eV (1% of their mean size) and at most 0.14 eV, in 171 cases. The Bader charges' grid wasn't tested.", "Our DFT code, a second code with its own datasets, differed on the energies between states and tops by a mean 0.02 eV (1% of their mean size) and at most 0.14 eV, in 122 cases, and in r²SCAN+rVV10 by a mean 0.02 eV (1% of their mean size) and at most 0.15 eV, in 122 cases. It didn't repeat the formation energies.", "On lattice sites, a larger slab moved those differences in rev-vdW-DF2 by a mean 0.11 eV (13% of their mean size) and at most 0.53 eV, in 18 cases, and the formation energies by a mean 0.09 eV (5% of their mean size) and at most 0.59 eV, in 20 cases.", "Between the atoms, a larger slab moved those differences in rev-vdW-DF2 by a mean 0.08 eV (4% of their mean size) and at most 0.37 eV, in 9 cases, and the formation energies by a mean 0.05 eV (4% of their mean size) and at most 0.20 eV, in 9 cases.", "With three times the starts, on the same potential, 1 of 119 states and 1 of 15 tops were new or over 0.05 eV lower."], "sites": [{"site_under_the_outermost_atoms_Å": 0.0, "the_guest_lies": "in the site", "formation_energy_eV": {"rev-vdW-DF2": 0.31, "RPBE": 0.22, "BEEF-vdW": 0.18, "r²SCAN+rVV10": 0.16, "range": "0.15 eV, 69% of their mean size", "signs": "agree"}, "energy_over_that_at_4.7_Å_eV": {"rev-vdW-DF2": 0.6, "RPBE": 0.51, "BEEF-vdW": 0.49, "r²SCAN+rVV10": 0.57, "range": "0.11 eV, 20% of their mean size", "signs": "agree"}, "in_rev-vdW-DF2": {"move_off_the_site_Å": 0.74, "height_over_the_clean_face's_outermost_atoms_Å": -0.09, "nearest_neighbours_Å": {"Al": [2.69, 2.69, 2.7, 2.94, 2.99, 3.01], "Cu": [2.72, 2.72]}, "bader_charge_e": 0.86, "largest_move_of_a_film_atom_Å": 0.9, "it_and_its_neighbours_Å": "Ti 0.00 0.00 -0.09; Al 0.62 -1.36 -2.33; Al 0.62 1.36 -2.33; Al 2.63 0.01 0.50; Cu -1.45 -2.15 -0.90; Cu -1.45 2.16 -0.90; Al -2.11 0.00 -2.14; Al 0.70 2.90 0.13; Al 0.70 -2.92 0.12"}}, {"site_under_the_outermost_atoms_Å": 2.3, "the_guest_lies": "in the site", "formation_energy_eV": {"rev-vdW-DF2": -0.16, "RPBE": -0.15, "BEEF-vdW": -0.18, "r²SCAN+rVV10": -0.33, "range": "0.18 eV, 88% of their mean size", "signs": "agree"}, "energy_over_that_at_4.7_Å_eV": {"rev-vdW-DF2": 0.14, "RPBE": 0.13, "BEEF-vdW": 0.14, "r²SCAN+rVV10": 0.09, "range": "0.05 eV, 40% of their mean size", "signs": "agree"}, "in_rev-vdW-DF2": {"move_off_the_site_Å": 0.08, "height_over_the_clean_face's_outermost_atoms_Å": -2.22, "nearest_neighbours_Å": {"Cu": [2.63, 2.63, 2.63, 2.63], "Al": [2.76, 2.79, 2.85, 2.97, 2.97, 3.07, 3.07, 3.1, 3.1]}, "bader_charge_e": 1.04, "largest_move_of_a_film_atom_Å": 0.23, "it_and_its_neighbours_Å": "Ti 0.00 0.00 -2.22; Cu -0.66 2.15 -0.86; Cu -0.66 -2.15 -0.86; Cu -0.74 -2.20 -3.46; Cu -0.74 2.20 -3.46; Al 2.76 0.00 -2.32; Al -1.73 0.00 -0.03; Al -1.50 0.00 -4.64; Al 1.53 -1.29 -0.03; Al 1.53 1.31 -0.03; Al 1.34 -1.34 -4.64; Al 1.34 1.34 -4.64; Al -2.78 1.36 -2.30; Al -2.78 -1.36 -2.30"}}, {"site_under_the_outermost_atoms_Å": 4.7, "the_guest_lies": "in the site", "formation_energy_eV": {"rev-vdW-DF2": -0.3, "RPBE": -0.28, "BEEF-vdW": -0.31, "r²SCAN+rVV10": -0.41, "range": "0.13 eV, 40% of their mean size", "signs": "agree"}, "in_rev-vdW-DF2": {"move_off_the_site_Å": 0.13, "height_over_the_clean_face's_outermost_atoms_Å": -4.7, "nearest_neighbours_Å": {"Cu": [2.64, 2.64, 2.67, 2.67], "Al": [2.72, 2.84, 2.89, 2.99, 2.99, 3.02, 3.02, 3.16, 3.16, 3.19, 3.19]}, "bader_charge_e": 1.0, "largest_move_of_a_film_atom_Å": 0.16, "it_and_its_neighbours_Å": "Ti 0.00 0.00 -4.70; Cu 0.85 2.20 -5.89; Cu 0.84 -2.20 -5.89; Cu 0.83 2.18 -3.40; Cu 0.83 -2.18 -3.40; Al -2.72 0.00 -4.69; Al 1.59 0.00 -7.04; Al 1.55 0.00 -2.26; Al -1.24 1.34 -7.06; Al -1.24 -1.34 -7.06; Al -1.29 -1.33 -2.31; Al -1.29 1.33 -2.31; Al -1.30 2.88 -4.68; Al -1.30 -2.88 -4.68; Al 2.89 1.36 -4.68; Al 2.89 -1.36 -4.68"}}], "run_times": ["rev-vdW-DF2 single points on a crystal at several volumes in VASP, 3 runs (1 to 6 atoms): 364 to 539 s each on 16 vCPUs (AMD EPYC).", "RPBE single points on a crystal at several volumes in VASP, 3 runs (1 to 6 atoms): 19 to 125 s each on 16 vCPUs (AMD EPYC).", "BEEF-vdW single points on a crystal at several volumes in VASP, 3 runs (1 to 6 atoms): 347 to 625 s each on 16 vCPUs (AMD EPYC).", "r²SCAN+rVV10 single points on a crystal at several volumes in VASP, 3 runs (1 to 6 atoms): 100 to 693 s each on 16 vCPUs (AMD EPYC).", "a search with the learned potential PET-MAD, 4 runs (68 atoms): 56 to 120 s each on 16 vCPUs (AMD EPYC).", "rev-vdW-DF2 relaxation of a slab in VASP, with the learned potential PET-MAD choosing the steps, 6 runs (68 atoms): 748 to 1,873 s each on 16 vCPUs (AMD EPYC, Intel Xeon).", "rev-vdW-DF2 single point on a slab in VASP, with Bader's charges by critic2, 4 runs (68 atoms): 421 to 971 s each on 16 vCPUs (AMD EPYC, Intel Xeon).", "RPBE, BEEF-vdW and r²SCAN+rVV10 single points on a slab in VASP, 4 runs (68 atoms): 1,510 to 2,810 s each on 16 vCPUs (AMD EPYC).", "rev-vdW-DF2 test for spin in VASP, 4 runs (68 atoms): 1,588 to 2,244 s each on 16 vCPUs (AMD EPYC)."]}